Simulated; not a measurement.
{"formula": "PtSnSe", "space_group": "Pca2_1", "property": "dielectric response", "method": {"name": "r²SCAN perturbation theory, at 0 K", "program": "dft", "known_error": "In our tests against measurements, in r²SCAN, electronic permittivities over 5, in transition metals' compounds, were typically 16% too high (12 crystals), and static ones from 20 to 40 were 16% off (20, mostly measured at room temperature)."}, "notes": ["In our tests on crystals that have gaps under 1.5 eV and no Pb or Bi, the electronic permittivity was up to 40% off.", "The indices and the reflectance, at normal incidence, hold well below the gap and above the vibrations, and the polarisability is by Clausius and Mossotti's relation. A single permittivity is a mean over directions, and the single index and the reflectance follow from the mean electronic permittivity. The principal indices are listed lowest first, and the birefringence is their spread.", "Tensors have x along a and y in the plane of a and b, and a Born tensor is that of the atom at its site's listed position, with a row for each direction of the field.", "The listed frequencies are harmonic, at Γ and transverse, with each degenerate set given once. Stability away from Γ wasn't calculated.", "The static permittivity is for a cell that keeps its shape, so it leaves out any part from a piezoelectric strain.", "The values leave out spin–orbit coupling."], "caution": "Some of these results are doubtful; see the notes after them.", "structure": {"cell": {"a": 6.319, "b": 6.335, "c": 6.297}, "sites": [["Pt", "4a", 0.0009, 0.2457, 0], ["Sn", "4a", 0.1207, 0.6276, 0.1201], ["Se", "4a", 0.1223, 0.1286, 0.3783]], "relaxed_in": "r²SCAN", "starting_structure": "a calculated one from the Materials Cloud three-dimensional crystals database, as copied in the data set Massive Atomic Diversity"}, "values": {"static_permittivity": 27.0, "electronic_permittivity": 20.4, "ionic_permittivity": 6.59, "refractive_index": 4.52, "principal_refractive_indices": [4.491, 4.497, 4.574], "birefringence": 0.083, "reflectance_below_the_gap": 0.407, "electronic_polarisability_Å3_per_formula_unit": 13.0, "static_permittivity_tensor": [[26.8, 0, 0], [0, 25.3, 0], [0, 0, 29.0]], "electronic_permittivity_tensor": [[20.2, 0, 0], [0, 20.2, 0], [0, 0, 20.9]], "born_charges_e": [{"site": "Pt", "mean": -2.51, "tensor": [[-2.47, -0.14, 0.69], [-0.58, -2.69, 0.48], [0.49, 0.82, -2.38]]}, {"site": "Sn", "mean": 3.88, "tensor": [[3.87, 0.09, 0.21], [-0.03, 3.85, -0.19], [0.19, -0.04, 3.91]]}, {"site": "Se", "mean": -1.36, "tensor": [[-1.4, -0.5, -0.05], [-0.41, -1.16, 0.21], [-0.22, 0.61, -1.53]]}], "infrared_active_frequencies_cm-1": [82, 82, 84, 118, 122, 123, 143, 143, 143, 151, 156, 157, 164, 184, 185, 187, 191, 193, 196, 199, 204, 205, 212, 215], "permittivity_that_each_adds": [0.42, 0.74, 0.41, 0.0, 0.0, 0.0, 0.28, 0.63, 0.35, 0.98, 0.06, 1.16, 0.01, 0.16, 0.07, 0.12, 0.38, 0.01, 0.18, 0.0, 0.13, 0.37, 0.1, 0.02], "other_optical_frequencies_cm-1": [85, 91, 94, 140, 163, 188, 198, 204, 214], "highest_polar_longitudinal_frequency_cm-1": 218}, "ground_state": {"method": "r²SCAN", "program": "dft", "energy_above_hull_meV_per_atom": 0, "magnetic_order": "none"}, "notes_on_the_results": {"notes": ["The k-mesh may be coarse for the vibrations. It wasn't refined further, since a small error in their forces would change the static permittivity by under 4%.", "The least direct gap is only 0.69 eV in r²SCAN, whose gaps are usually too narrow, so the electronic permittivity and the figures that grow with it may be too large. In our tests r²SCAN's ε∞ was 7% above measurement in GaAs, but 29% in Cu₂O, whose band edge has d states.", "Of the 6.59 that the ions add to the mean permittivity, 1.16 comes from the vibration at 157 cm⁻¹ (kinetic energy 53% Sn and 46% Se), 0.98 from that at 151 cm⁻¹ (50% Se and 47% Sn) and 0.74 from that at 82 cm⁻¹ (50% Pt, 37% Sn and 12% Se). The lowest vibration that adds 0.1 or more is at 82 cm⁻¹ (50% Pt, 38% Sn and 12% Se), and adds 0.42. The polar vibrations' mean frequency, weighted by what each adds and taken over inverse squares, is 124 cm⁻¹.", "The lowest optical vibration's kinetic energy is 50% Pt, 38% Sn and 12% Se, and the highest one's 68% Se and 30% Sn.", "The remaining notes are on the crystal's structure and ground state.", "In r²SCAN, a gap as narrow as this crystal's is often half the real one, or less."]}, "run_times": {"this_property": ["r²SCAN DFPT Γ-point phonons, permittivity and Born charges with their ground state (12 atoms, 150 k-points, 576-point k-mesh for the density and further k-points of its own for the field's response): 5.6 min on 16 vCPUs (AMD EPYC)."]}}